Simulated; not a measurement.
{"formula": "LaIn2Sb2", "space_group": "Cmcm", "property": "Bader charges", "method": {"name": "r²SCAN+rVV10, with Bader's analysis of the density", "program": "our DFT code", "known_error": "In our tests on over 100 crystals, our DFT code's and VASP's mean charges of an element differed by 0.01 e in the median, and by about 0.3 e at most, in perchlorates, where our DFT code's match a calculation with all the electrons."}, "notes": ["Sites are numbered by element in the order of the structure's list, and are given only where an element's atoms differ by 0.05 e or more.", "A Bader charge is not an oxidation state: in a salt it's usually smaller, and in an alloy it also counts how the atoms share the space.", "Our own script averages the atoms' charges, and gives any maximum of the density on a bond between two like atoms of a non-metal or metalloid to those atoms.", "Electrons between the atoms, as in an electride, count as an atom's unless the density has a maximum there.", "The values leave out spin–orbit coupling."], "values": {"mean_charges_e": {"La": 1.49, "In": 0.1, "Sb": -0.85}, "charges_of_unlike_sites_e": {"Sb1": -1.12, "Sb2": -0.58}, "mean_basin_volumes_Å3": {"La": 23.6, "In": 26.9, "Sb": 33.9}}, "structure": {"cell": {"a": 4.341, "b": 30.254, "c": 4.425}, "sites": [["La", "4c", 0, 0.1651, 0.25], ["In", "4c", 0, 0.5411, 0.25], ["In", "4c", 0, 0.9438, 0.25], ["Sb", "4c", 0, 0.3705, 0.25], ["Sb", "4c", 0, 0.7503, 0.25]], "relaxed_in": "r²SCAN+rVV10", "starting_structure": "a calculated one from the Alexandria database"}, "ground_state": {"method": "r²SCAN+rVV10", "program": "our DFT code", "energy_above_hull_meV_per_atom": 72, "magnetic_order": "none"}, "run_times": {"this_property": ["Our DFT code, r²SCAN+rVV10 single point with Bader charges (10 atoms, 495 k-points): 18 s on 16 vCPUs (AMD EPYC)."]}}